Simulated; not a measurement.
{"formula": "Cr2FeC2", "space_group": "Cmcm", "property": "plasma frequency and Fermi velocity", "method": {"name": "r²SCAN", "program": "The DFT code and BoltzTraP2 26.3.1", "known_error": "In our tests on 28 metals, its plasma frequencies missed the measured ones by 13% in the median and were mostly too high, most of all in the magnets Fe and FeSn, at 1.7 and 2.6 times the measured."}, "notes": ["BoltzTraP2 interpolated the bands from 480 irreducible k-points. The sums over the Fermi surface are at 300 K, without spin–orbit coupling. The plasma frequency is Drude's, unscreened. All electrons are taken to have one mean free path λ, which isn't calculated. Correlations that make electrons heavier are left out.", "These are the figures of the magnetic order that is given, and can change much with that order.", "The remaining notes are on the crystal's structure and ground state.", "r²SCAN puts the magnetic metals Cr, Fe and Co too low in energy beside many of their compounds, so one that has been made can seem unstable, most of all where that element is among its competing phases.", "r²SCAN can give a metal moments that are too large, or that the real one lacks, and can choose the wrong order."], "values": {"plasma_frequency_eV": 2.5, "rms_fermi_velocity_1e5_m_per_s": 1.88, "resistivity_times_mean_free_path_1e-16_ohm_m2": 16.4, "lowest_plasma_frequency_eV": 1.94, "highest_plasma_frequency_eV": 2.76, "resistivity_times_mean_free_path_along_best_axis_1e-16_ohm_m2": 13.1, "resistivity_times_mean_free_path_along_worst_axis_1e-16_ohm_m2": 25.0}, "structure": {"cell": {"a": 2.778, "b": 9.083, "c": 7.133}, "sites": [["Cr", "8f", 0, 0.3582, 0.0725], ["Fe", "4c", 0, 0.0969, 0.25], ["C", "4a", 0, 0, 0], ["C", "4c", 0, 0.7483, 0.25]], "relaxed_in": "r²SCAN", "starting_structure": "a calculated one from the Alexandria database"}, "ground_state": {"method": "r²SCAN", "program": "dft", "energy_above_hull_meV_per_atom": 149, "magnetic_order": "antiferromagnetic"}, "notes_on_the_results": {"notes": ["The plasma frequency is 2.76 eV along c, 2.73 along a and 1.94 along b, with a root mean square of 2.50. On their own k-mesh, these sums have 0.61 states per eV and atom at the Fermi level.", "The resistivity times λ is 13.1 × 10⁻¹⁶ Ω m² along c, 15.2 along a and 25.0 along b, with a harmonic mean of 16.4."]}, "run_times": {"this_property": ["r²SCAN single point with band energies, 5 runs (20 atoms, 480 k-points, spin-polarised): from 31 s (bands at 84 k-points) to 68 s (bands at 320 k-points) on 16 vCPUs (AMD EPYC), summing to 4.3 min.", "BoltzTraP2, band interpolation and Boltzmann transport, 3 runs (20 atoms, 22 bands): from 5 s (84 irreducible k-points) to 8 s (216 irreducible k-points) on 4 vCPUs (Intel Xeon), summing to 20 s.", "Together these used 70 vCPU-minutes."]}}